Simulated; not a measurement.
{"material": "amorphous Si₈₈La₇Zr₅ oxide", "family": "silicate glasses and oxynitrides", "design": {"base": "Si", "second": "La", "second_percent": 7, "third": "Zr", "third_percent": 5, "fourth": null, "fourth_percent": 0, "nitrogen": 0}, "nominal_atomic_percent": {"La": 2.36, "O": 66.27, "Si": 29.68, "Zr": 1.69}, "method": "One cell of this glass, which learned potentials quenched from the melt and DFT then relaxed. One cell's values scatter about the glass's. Springs kept the hot anions from pairing. So fast a quench leaves more disorder than a real glass has, and the composition may really crystallise or unmix. VASP then calculated the cells in r²SCAN+rVV10 at one k-point, without spin. A cell counts as relaxed if no force is over 0.15 eV/Å. A learned potential proposes how the ions follow a strain or a field, and directions in which it slides are pinned. That can leave one cell's modulus a fifth too high. The moduli are Voigt's averages, an upper bound. Neighbours are counted within 1.32 times the cation's usual distance to its three nearest anions, and their means are over the cations. The mean bond length averages each kind of bond's median. The formation energy is from the elements' crystals and molecules, whose runs had their own cutoff and k-meshes, with no correction. The electrons' responses are plain r²SCAN's. The spectrum is of independent electrons on a finer mesh, with the empty bands raised by HSE06's shift. Tauc's line is fitted where α is 30,000 to 100,000 per cm, and no gap is given where it ends well below the cells' lowest transitions. The index is at 633 nm, from ε∞ in a finite field, with that spectrum's dispersion.", "check_against_measurements": {"summary": "Against measurements on dense films and bulk glasses of oxides and oxynitrides, this method's mean error, and its root-mean-square error in a change, were: density 1% low and 5% (45 cases); Young's modulus 18% low and 21% (29 cases); index 1% high and 3% (34 cases); dielectric constant κ 3% low and 37% (76 cases); Tauc gap 13% low and 23% (31 cases, and 1 with no value). Over amorphous materials of all sorts, they were 1% high and 2% for 50 bond lengths, and 1% high and 13% for 53 coordination numbers. No formation energy or thermal conductivity was compared.", "properties": {"density": {"bar": "met", "least_change_taken_as_resolved": "12%"}, "Young's modulus": {"bar": "missed, with an error in a change of 21% (23% among films), against a bar of 11% and 64% for predicting no change", "least_change_taken_as_resolved": "26%"}, "refractive index": {"bar": "missed, with an error in a change of 4.1% among films, against a bar of 3.5% and 19% for predicting no change", "least_change_taken_as_resolved": "7%"}, "dielectric constant κ": {"bar": "missed, with an error in a change of 37% (45% among films), against a bar of 15% and 90% for predicting no change", "least_change_taken_as_resolved": "57%"}, "Tauc gap": {"bar": "missed, with an error in a change of 23%, against a bar of 9% and 39% for predicting no change", "least_change_taken_as_resolved": "26%"}, "mean bond length": {"bar": "missed, with an error in a change of 2.7% among films, against a bar of 2% and 22% for predicting no change", "least_change_taken_as_resolved": "4%"}, "mean coordination number": {"bar": "missed, with an error in a change of 13% (15% among films), against a bar of 10% and 69% for predicting no change", "least_change_taken_as_resolved": "17%"}}}, "atoms_in_the_cell": {"La": 4, "O": 66, "Si": 29, "Zr": 1}, "density_g_per_cm3": 2.907, "youngs_modulus_gpa": 75.265, "mean_coordination": 4.235, "mean_bond_length_angstrom": 1.767, "formation_energy_ev_per_atom": -3.063, "static_dielectric_constant": 5.78, "refractive_index": 1.572, "tauc_gap_ev": 6.903, "bulk_modulus_gpa": 54.918, "shear_modulus_gpa": 29.595, "electronic_dielectric_constant": 2.441, "hse06_gap_between_levels_at_gamma_ev": 5.651, "failures": [], "structure_from_the_learned_potential": {"cubic_cell_side_angstrom": 11.283, "positions_angstrom": {"La": [[6.875, 7.976, 3.996], [9.48, 2.129, 2.262], [3.996, 4.766, 0.581], [7.411, 6.746, 0.439]], "O": [[2.0, 2.727, 4.839], [6.229, 4.692, 11.259], [11.225, 7.035, 5.73], [3.476, 0.282, 11.084], [0.608, 3.716, 9.635], [9.45, 9.208, 1.47], [10.804, 2.746, 0.606], [0.925, 10.793, 1.023], [6.168, 2.195, 10.384], [3.976, 6.775, 7.858], [2.154, 2.664, 0.127], [6.485, 3.705, 6.659], [0.544, 9.253, 10.162], [4.033, 2.872, 6.714], [1.276, 8.174, 7.831], [2.247, 7.072, 9.879], [5.361, 3.047, 4.352], [6.509, 6.544, 7.108], [9.987, 8.28, 3.803], [2.351, 7.614, 5.387], [7.855, 8.503, 5.989], [4.637, 5.205, 5.732], [4.913, 7.737, 5.556], [2.858, 0.582, 7.091], [3.926, 8.214, 3.293], [2.154, 4.227, 2.724], [9.996, 10.987, 10.868], [0.219, 6.167, 3.137], [10.818, 3.491, 4.556], [0.511, 3.318, 7.034], [0.654, 9.596, 5.845], [4.894, 6.906, 1.147], [8.217, 10.305, 3.554], [9.021, 3.721, 6.368], [8.12, 2.951, 0.778], [3.359, 9.071, 0.807], [0.234, 1.088, 5.599], [8.072, 4.742, 8.591], [7.273, 11.264, 9.398], [8.778, 7.262, 8.195], [7.808, 2.19, 8.244], [3.18, 2.099, 9.144], [3.715, 4.926, 9.75], [3.596, 9.973, 5.336], [7.732, 6.7, 2.509], [2.452, 6.681, 1.808], [5.555, 2.923, 1.598], [0.983, 1.718, 2.618], [5.37, 9.78, 10.509], [1.862, 5.307, 7.894], [3.603, 1.961, 2.868], [1.987, 10.806, 3.511], [9.352, 5.735, 4.609], [9.239, 6.102, 10.514], [10.57, 5.416, 8.212], [6.161, 9.515, 2.262], [6.191, 0.85, 3.054], [6.684, 8.813, 8.411], [2.994, 9.535, 9.484], [1.095, 0.624, 10.004], [7.924, 0.033, 1.202], [0.936, 4.987, 0.677], [10.644, 10.941, 3.043], [5.343, 1.102, 8.11], [8.364, 3.398, 3.76], [7.888, 9.225, 10.733]], "Si": [[1.328, 5.556, 2.151], [3.703, 7.791, 1.749], [0.698, 3.524, 11.223], [6.652, 3.18, 0.316], [7.517, 7.829, 7.371], [3.848, 1.634, 7.739], [0.513, 2.651, 5.581], [3.805, 9.985, 10.819], [5.123, 3.662, 5.841], [8.814, 10.208, 0.351], [2.486, 1.396, 10.4], [9.295, 4.107, 4.821], [9.643, 9.649, 3.034], [6.986, 10.821, 2.501], [2.189, 2.661, 3.24], [9.201, 5.879, 8.95], [0.543, 4.432, 8.194], [4.976, 6.512, 6.634], [1.045, 8.098, 6.237], [7.859, 3.615, 7.475], [6.633, 1.421, 9.035], [6.742, 9.779, 9.67], [5.223, 2.166, 3.006], [1.737, 8.514, 9.328], [0.896, 0.062, 2.532], [2.962, 5.986, 8.853], [10.522, 6.801, 4.3], [3.617, 8.478, 4.868], [0.321, 10.73, 10.8]], "Zr": [[1.865, 11.097, 5.549]]}}, "structure_relaxed_by_dft": {"cubic_cell_side_angstrom": 11.287, "positions_angstrom": {"La": [[6.881, 7.936, 3.984], [9.485, 2.122, 2.256], [3.998, 4.767, 0.607], [7.428, 6.742, 0.42]], "O": [[2.003, 2.739, 4.837], [6.248, 4.696, 11.276], [11.231, 7.017, 5.722], [3.484, 0.284, 11.087], [0.62, 3.722, 9.637], [9.449, 9.219, 1.481], [10.816, 2.767, 0.613], [0.924, 10.796, 1.032], [6.143, 2.198, 10.384], [3.997, 6.775, 7.872], [2.156, 2.667, 0.139], [6.487, 3.722, 6.658], [0.545, 9.252, 10.177], [4.037, 2.881, 6.72], [1.269, 8.17, 7.835], [2.255, 7.074, 9.886], [5.36, 3.044, 4.354], [6.524, 6.549, 7.107], [9.988, 8.286, 3.809], [2.354, 7.611, 5.401], [7.873, 8.498, 5.968], [4.643, 5.217, 5.728], [4.919, 7.749, 5.566], [2.835, 0.599, 7.1], [3.922, 8.24, 3.308], [2.148, 4.238, 2.723], [9.995, 10.988, 10.877], [0.193, 6.166, 3.12], [10.826, 3.51, 4.554], [0.521, 3.32, 7.034], [0.637, 9.588, 5.837], [4.909, 6.899, 1.183], [8.213, 10.322, 3.553], [9.023, 3.707, 6.364], [8.117, 2.901, 0.76], [3.371, 9.071, 0.804], [0.224, 1.096, 5.583], [8.086, 4.752, 8.585], [7.265, 11.273, 9.408], [8.79, 7.269, 8.194], [7.793, 2.199, 8.251], [3.174, 2.109, 9.151], [3.732, 4.932, 9.774], [3.578, 9.975, 5.383], [7.774, 6.708, 2.491], [2.457, 6.7, 1.828], [5.56, 2.924, 1.599], [0.976, 1.722, 2.618], [5.373, 9.77, 10.497], [1.881, 5.307, 7.903], [3.596, 1.976, 2.855], [1.99, 10.813, 3.522], [9.34, 5.735, 4.619], [9.264, 6.103, 10.513], [10.586, 5.421, 8.202], [6.168, 9.484, 2.261], [6.166, 0.831, 3.049], [6.7, 8.819, 8.399], [2.991, 9.54, 9.483], [1.094, 0.626, 10.015], [7.902, 0.016, 1.194], [0.96, 5.004, 0.668], [10.649, 10.948, 3.053], [5.33, 1.098, 8.115], [8.368, 3.393, 3.753], [7.895, 9.222, 10.725]], "Si": [[1.329, 5.576, 2.149], [3.717, 7.805, 1.764], [0.707, 3.537, 11.225], [6.651, 3.169, 0.312], [7.536, 7.836, 7.359], [3.839, 1.644, 7.746], [0.515, 2.66, 5.578], [3.81, 9.988, 10.818], [5.123, 3.669, 5.841], [8.811, 10.207, 0.353], [2.488, 1.399, 10.409], [9.294, 4.105, 4.82], [9.641, 9.66, 3.049], [6.973, 10.807, 2.501], [2.181, 2.67, 3.234], [9.221, 5.884, 8.944], [0.557, 4.435, 8.193], [4.987, 6.52, 6.639], [1.035, 8.091, 6.24], [7.861, 3.619, 7.476], [6.62, 1.423, 9.039], [6.748, 9.78, 9.663], [5.218, 2.162, 3.003], [1.734, 8.514, 9.334], [0.897, 0.064, 2.541], [2.977, 5.987, 8.868], [10.508, 6.801, 4.297], [3.616, 8.485, 4.886], [0.319, 10.733, 10.812]], "Zr": [[1.849, 11.098, 5.562]]}}, "run_times": ["melt and quench on the learned potential PET-MAD-S 1.6 (with VASP's single points, to correct its pressure), 6 runs (98 to 101 atoms): 2,830 to 7,549 s each on 4 vCPUs (AMD EPYC, Intel Xeon).", "r²SCAN+rVV10 relaxation in VASP, 6 runs (98 to 101 atoms): 232 to 1,305 s each on 16 vCPUs (AMD EPYC, Intel Xeon).", "r²SCAN response to a field in VASP, 4 runs (100 to 101 atoms): 3,123 to 4,624 s each on 16 vCPUs (AMD EPYC).", "r²SCAN response to a field in VASP (again, by damped steps, as the Born charges had missed their sum rule), 2 runs (100 to 101 atoms): 1,994 to 2,531 s each on 16 vCPUs (AMD EPYC).", "r²SCAN+rVV10 force constants in VASP, 4 runs (100 to 101 atoms): 504 to 1,269 s each on 16 vCPUs (AMD EPYC, Intel Xeon).", "r²SCAN+rVV10 elastic constants in VASP, 6 runs (98 to 101 atoms): 878 to 1,580 s each on 16 vCPUs (AMD EPYC).", "HSE06 levels in VASP, 4 runs (100 to 101 atoms): 218 to 296 s each on 16 vCPUs (AMD EPYC).", "r²SCAN optical spectrum in VASP, 4 runs (100 to 101 atoms): 495 to 981 s each on 16 vCPUs (AMD EPYC, Intel Xeon)."]}